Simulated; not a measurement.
{"formula": "Tl2AgNpCl8", "space_group": "P2/m", "property": "relaxed structure and formation energy", "method": {"name": "r²SCAN+U (U = 1 eV on Np)", "program": "dft", "known_error": "On 18 oxides and halides of Np and Pu in our tests, each left out of the fit of its elements' energies, it missed measured formation enthalpies by 0.04 eV per atom on average, but, partly against estimated enthalpies, it put some halides 0.05 to 0.27 too low."}, "notes": ["A learned potential took the relaxation's first steps, and DFT finished it. No distortion of lower symmetry was looked for, except any that an order of spins or orbitals brings, so the crystal may be unstable against one.", "The values with spin–orbit coupling rest on a further run, with no atom moved and the spins started along c. All the others leave it out.", "The hull is built from a list of measured and predicted phases of these elements, in the same method. Most of those were relaxed by a learned potential and then loosely by DFT, which in a few left the potential's cell as it was.", "The energies of the metals with a U, and of O₂, F₂ and Cl₂, each have a shift that is fitted to measured formation enthalpies.", "In our tests on halides, partly against estimated enthalpies, the method favoured trivalent Np too much, by up to 0.25 eV per atom, which bears on the energy above the hull.", "A label such as Cl1 counts that element's sites, in the structure's order.", "The formation energy is relative to hcp Tl, fcc Ag, Np's fitted energy and Cl₂'s fitted energy.", "Our list of phases has no other structure of this formula, so none was compared.", "The moments on neptunium are the spins alone, without the orbital moment, which opposes the spin and is usually as large or larger. The real moments on neptunium, and their order, may be quite different, or they may vanish.", "Neptunium has no stable isotope, so this crystal is radioactive.", "Its gap is called direct or indirect in the zone of the magnetic cell, which is twice as large as the crystal's primitive cell and folds its bands.", "The formation energy isn't corrected for spin–orbit coupling.", "r²SCAN+U can choose the wrong magnetic order, or give one to a crystal that really has none."], "caution": "Some of these results are doubtful; see the notes after them.", "values": {"formation_energy_eV_per_atom": -1.367, "energy_above_hull_meV_per_atom": 81, "band_gap_eV": 0.07, "gap_is_direct": false, "least_direct_gap_eV": 0.14, "density_g_per_cm3": 4.55, "volume_Å3_per_atom": 31.57, "magnetic_order": "antiferromagnetic", "kind_of_order_is_decided_in_this_method": true, "net_moment_μB_per_formula_unit": 0.0, "band_gap_with_spin_orbit_eV": 0.0, "dimensions_of_bonding": 3, "is_polar": false, "nearest_neighbours_Å": {"Ag–Cl": 2.39, "Np–Cl": 2.61, "Tl–Cl": 3.06}, "neighbours": {"Tl": "6 Cl (2 at 3.06, 2 at 3.13 and 2 at 3.22 Å) and 1 Tl at 3.80 Å [TlCl₆ octahedron, angles 83 to 103°]", "Ag": "6 Cl (2 at 2.39 and 4 at 2.83 Å, the nearest two 180° apart) [AgCl₆ octahedron, uneven bonds, angles 79 to 101°]", "Np": "6 Cl (2 at 2.61 and 4 at 2.64 Å) [NpCl₆ octahedron, angles 87 to 93°]", "Cl1": "1 Ag at 2.39 Å and 2 Tl at 3.06 Å", "Cl2": "1 Np at 2.61 Å and 2 Tl at 3.13 Å", "Cl3": "1 Np at 2.64 Å, 1 Ag at 2.83 Å and 1 Tl at 3.22 Å"}, "lowest_mixture_of_other_formulas": [{"formula": "Tl2NpCl6", "space_group": "P2_1/c", "share_of_atoms": 0.6, "formation_energy_eV_per_atom": -1.741, "structure_is_from": "Alexandria"}, {"formula": "Ag2NpCl6", "space_group": "Pnnm", "share_of_atoms": 0.15, "formation_energy_eV_per_atom": -1.448, "structure_is_from": "OQMD"}, {"formula": "TlCl3", "space_group": "C2/m", "share_of_atoms": 0.133, "formation_energy_eV_per_atom": -0.859, "structure_is_from": "the Materials Project"}, {"formula": "Ag3Cl4", "space_group": "P-1", "share_of_atoms": 0.117, "formation_energy_eV_per_atom": -0.613, "structure_is_by_analogy": true}], "energy_above_that_mixture_meV_per_atom": 81}, "structure": {"cell": {"a": 7.011, "b": 8.203, "c": 6.593, "beta": 92.42}, "sites": [["Tl", "2i", 0, 0.2314, 0], ["Ag", "1g", 0.5, 0, 0.5], ["Np", "1h", 0.5, 0.5, 0.5], ["Cl", "2m", 0.2072, 0, 0.3004], ["Cl", "2n", 0.1773, 0.5, 0.2887], ["Cl", "4o", 0.3711, 0.2662, 0.7318]], "relaxed_in": "r²SCAN+U (U = 1 eV on Np)", "before_relaxation": {"source": "a calculated one from the Alexandria database", "space_group": "P2/m", "cell": {"a": 6.615, "b": 9.944, "c": 6.667, "beta": 97.83}, "sites": [["Tl", "2i", 0, 0.2287, 0], ["Ag", "1g", 0.5, 0, 0.5], ["Np", "1h", 0.5, 0.5, 0.5], ["Cl", "2m", 0.1993, 0, 0.2577], ["Cl", "2n", 0.1563, 0.5, 0.2788], ["Cl", "4o", 0.3784, 0.317, 0.7182]]}}, "notes_on_the_results": {"notes": ["The crystal's relaxation moved far from the starting structure.", "Through its 6 Cl, Tl shares edges with 2 Tl, and corners with 4 Ag and 4 Np. Through its 6 Cl, Ag shares edges with 2 Np, and corners with 8 Tl. Through its 6 Cl, Np shares edges with 2 Ag, and corners with 8 Tl.", "Occupations of the f shells' natural orbitals, out of 1 for each spin, with U = 1 eV on Np: Np, majority 1.00 × 2, 0.99, 0.16, 0.15, 0.13, 0.00 and minority 0.10 × 2, 0.09, 0.03 × 3, 0.00. These 5f orbitals are found without spin–orbit coupling, which would mix them, so the real states are combinations of them.", "The electrons with a U may settle in several states, and this is the lowest that a search found in this cell.", "With spin–orbit coupling it has no gap, as the valence and conduction bands overlap by at least 0.36 eV.", "The crystal has moments on Ag, which has no U, and in our tests on such compounds so narrow a gap in r²SCAN+U was typically a seventh of HSE06's."]}, "run_times": {"relaxation_and_ground_state": ["The learned potential PET-OMat, first guess at the structure, which DFT may not use (12 atoms): 9 s on 4 vCPUs (Intel Xeon).", "r²SCAN+U single point, 5 runs: from 51 s (12 atoms, 72 k-points, light settings) to 5.6 min (24 atoms, 8 k-points, spin-polarised, light settings) on 4 vCPUs (Intel Xeon), summing to 9.7 min.", "r²SCAN+U single point, 19 runs (spin-polarised, light settings): from 32 s (12 atoms, 72 k-points) to 7.0 min (24 atoms, 45 k-points) on 16 vCPUs (Intel Xeon), summing to 43 min.", "r²SCAN+U search for the lowest filling of the orbitals, 2 runs (spin-polarised, light settings): 38 s (12 atoms, 6 k-points) and 5.4 min (24 atoms, 4 k-points) on 4 vCPUs (Intel Xeon).", "r²SCAN+U relaxation, 4 runs (spin-polarised): from 5.5 min (12 atoms, 240 k-points, 2 steps) to 10 min (24 atoms, 120 k-points, 4 steps) on 16 vCPUs (Intel Xeon), summing to 31 min.", "r²SCAN+U single point with band energies, 3 runs (24 atoms, spin-polarised): from 99 s (36 k-points, bands at 12 k-points) to 3.3 min (120 k-points, bands at 93 k-points) on 16 vCPUs (Intel Xeon), summing to 7.3 min.", "r²SCAN+U+SOC single point with band energies (24 atoms, 36 k-points, bands at 12 k-points): 22 min on 16 vCPUs (Intel Xeon).", "Together these used 29 vCPU-hours."]}}